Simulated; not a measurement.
{"molecule": "Sr(O2CH)", "what": "The cross section and rate for the ionisation of (formato)strontium by electrons, with its polarisability, in the gas", "formula": "CHO2Sr", "ligands": {"O2CH": "formato"}, "about": "Each species is calculated as one molecule in vacuum, in its lowest form found. Molecules are chosen to fill series, and some have never been made.", "series": ["The ions of M(O2CH), in the gas", "The ions of SrX, in the gas"], "method": {"structure": "The lowest form found of the neutral, a doublet, from starts that the learned potential OrbMol-v2 proposed. It was relaxed in ωB97X-D3(BJ), in PySCF.", "cross_section": "The binary-encounter-Bethe (BEB) model of Kim and Rudd (Phys. Rev. A 50, 3954), a formula with no fitted constant, on the binding and kinetic energies of Hartree–Fock orbitals from PySCF 2.15.1. Those are in def2-TZVP. The level with the largest share (93%) of the orbital that ωB97X-D3(BJ)'s ion lacks is moved to ωB97M-V's vertical ionisation energy, as is any that lies above that, and the others keep Hartree–Fock's energies, which are often too deep. The rates depend strongly on those levels, so they're rougher than the peak. It's the total over all the ions that a collision gives, but leaves out excitation followed by autoionisation. Orbitals of like energies are listed together. Atoms beyond Ne have that basis uncontracted, and SBKJC core potentials, after Huo and Kim (Chem. Phys. Lett. 319, 576). Ionisation from those cores is left out.", "on_G₀W₀'s_levels": "The same sum, on ωB97X-D3(BJ)'s orbitals in that basis, with their binding energies from PySCF's G₀W₀ (density-fitted, by analytic continuation), and with no level moved. Each estimates a band of the photoelectron spectrum, without spin–orbit coupling, though beyond about 20 eV a real band often breaks up into satellites. Levels that DFT puts deeper than 40 eV only keep DFT's energies, and are marked so. A level's make-up is Löwdin's, in the free atoms' orbitals. Each spin has levels of its own, which only roughly stand for the ion's multiplets.", "dipole_and_polarisability": "ωB97M-V without its VV10 term, in PySCF, with all electrons in x2c-TZVPPall and diffuse functions. The polarisability is the electronic part alone, from the dipole in small static fields."}, "checks_against_measurements": ["On 13 measured peak cross sections of main-group molecules (etchants, CO2 and halides of Si, Ga, Ge and Sn), BEB on Hartree–Fock's levels is off by a mean of 1.54 Å² (20.6%), and it misses the limits that were set beforehand (20% in values, 50% in their differences, and 85% of those with the right sign). Its mean signed error is -9.8%, and its largest is 3.71 Å². Its differences between related molecules are 38% off, and 10 of the 11 that are clearly not zero have the right sign. On those 13, BEB on G₀W₀'s levels is off by 22.7%, and misses the limits too. On 7 more (alcohols, oxides of nitrogen and C2H2), which are too few to judge, the two are off by 12.5% and 20.6%, or 16.1% and 19.5% with a rough value for SiMe4.", "The rates, and the cross sections away from the peak, aren't checked.", "On 240 measured photoelectron bands up to 20 eV, of 50 small closed-shell molecules with no metal (matched in order), G₀W₀ is off by a mean of 0.24 eV (1.6%) and at most 1.0 eV, which passes the limit of 3% that was set beforehand. On 58 measured first bands of closed shells, many with heavy atoms, G₀W₀ is off by a mean of 0.15 eV (1.3%) and at most 0.5 eV, which passes the limit of 3% that was set beforehand. Radicals' aren't checked.", "On 16 measured polarisabilities (of hydrides, halides, three metallocenes and OsO4), ωB97M-V is off by a mean of 0.31 Å³ (3.6%), which passes the limit of 6% that was set beforehand, as do its trends. It had no case like this one, so this counts as unchecked."], "vertical_ionisation_energy_eV": {"ωB97M-V": 5.15, "PBE0-D3(BJ)": 5.29, "r²SCAN-D4": 5.2, "B2GP-PLYP-D3(BJ)": 5.27, "CCSD(T)": 5.25}, "Hartree–Fock_orbitals_[binding_eV,kinetic_eV,electrons]": [[5.2, 3.3, 1, "moved to the ionisation energy"], [12.0, 59.8, 2], [12.6, 54.9, 2], [12.7, 65.2, 2], [16.2, 45.6, 2], [17.5, 61.5, 2], [18.6, 54.3, 2], [22.0, 49.4, 2], [35.6, 76.9, 2], [38.6, 68.1, 2], [309.3, 436.2, 2], [558.8, 794.4, 4]], "BEB_cross_section_Å²": {"8 eV": 2.4, "10 eV": 3.44, "12 eV": 4.09, "15 eV": 5.03, "20 eV": 6.27, "30 eV": 7.85, "50 eV": 8.8, "70 eV": 8.78, "100 eV": 8.28, "200 eV": 6.44, "500 eV": 3.79, "1000 eV": 2.3}, "its_peak": {"eV": 58, "Å²": 8.85}, "BEB_rate_coefficient_for_Maxwellian_electrons_m³_per_s": {"kT = 2 eV": {"value": 4.8e-15, "with_the_methods'_highest_and_lowest_ionisation_energies": [4.3e-15, 4.8e-15]}, "kT = 3 eV": {"value": 1.5e-14, "with_the_methods'_highest_and_lowest_ionisation_energies": [1.3e-14, 1.5e-14]}, "kT = 5 eV": {"value": 4.1e-14, "with_the_methods'_highest_and_lowest_ionisation_energies": [3.8e-14, 4.1e-14]}, "kT = 10 eV": {"value": 1.1e-13, "with_the_methods'_highest_and_lowest_ionisation_energies": [1e-13, 1.1e-13]}}, "on_G₀W₀'s_levels": {"G₀W₀_levels_[binding_eV,kinetic_eV,electrons,make-up]": [[5.5, 4.0, 1, "80% Sr 5s"], [11.0, 64.3, 4, "98% O 2p"], [11.3, 56.1, 2, "76% O 2p"], [14.8, 45.4, 2, "60% O 2p, 38% C 2p"], [15.7, 62.8, 2, "76% O 2p"], [16.5, 57.5, 2, "57% O 2p"], [19.7, 48.0, 2, "24% C 2p, 22% O 2p"], [30.0, 78.2, 2, "68% O 2s, 28% C 2p"], [32.9, 68.5, 2, "56% O 2s, 26% C 2s"], [282.7, 435.5, 2, "99% C 1s", "DFT's"], [522.3, 793.8, 4, "100% O 1s", "DFT's"]], "BEB_cross_section_Å²": {"8 eV": 1.8, "10 eV": 2.77, "12 eV": 3.56, "15 eV": 4.72, "20 eV": 6.36, "30 eV": 8.31, "50 eV": 9.58, "70 eV": 9.63, "100 eV": 9.11, "200 eV": 7.12, "500 eV": 4.19, "1000 eV": 2.54}, "its_peak": {"eV": 60, "Å²": 9.68}, "BEB_rate_coefficient_for_Maxwellian_electrons_m³_per_s": {"kT = 2 eV": 3.6e-15, "kT = 3 eV": 1.2e-14, "kT = 5 eV": 3.7e-14, "kT = 10 eV": 1.1e-13}, "agreement": "Its first level, at 5.47 eV, is 6% above ωB97M-V's vertical ionisation energy. Its peak is 9% above that on Hartree–Fock's levels, and its rate at kT = 3 eV is 18% below theirs."}, "in_ωB97M-V": {"dipole_moment_D": 1.4, "mean_polarisability_Å³": 24.9}, "atoms_in_ωB97X-D3(BJ)_Å": "Sr 0.000 0.000 0.000; O -1.260 -0.146 2.076; C -0.759 -1.276 2.328; O 0.071 -1.854 1.574; H -1.065 -1.787 3.257", "run_times": ["ωB97X-D3(BJ) relaxations of a neutral species, with its vibrations, and its single points in four functionals and with spin–orbit coupling, and its ions at that structure, its Hartree–Fock orbitals and its dipole in small fields, in PySCF (5 atoms): 227 s on 4 vCPUs (AMD EPYC).", "ωB97X-D3(BJ) single points of a neutral and its cation, with the neutral's Hartree–Fock orbitals and G0W0 levels, in PySCF (5 atoms): 20 s on 4 vCPUs (AMD EPYC)."]}